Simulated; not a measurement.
{"formula": "Ru", "space_group": "P6_3/mmc", "property": "dilute substitutional solute", "of": {"solute": "Ga"}, "method": {"name": "r²SCAN supercell, relaxed in a fixed cell and corrected for its strain", "program": "dft", "known_error": "In pure non-magnetic metals, plain r²SCAN missed 22 measured heats of solution by 0.13 eV on average and up to 0.5, 32 changes of volume by 0.6 Å³ and up to 3.8, with transition metals' the worst, and 18 bindings with a vacancy by 0.07 eV and up to 0.2, and all three heats at saturation were 0.3 to 0.7 eV too high."}, "notes": ["One atom of Ga took the place of one of Ru in a supercell of 48 atoms that repeats every 9.4 Å, and the atoms were relaxed in the fixed cell.", "No site between the atoms was calculated. Each relaxation kept its starting symmetry, so a lower form with less would have been missed. Zero-point motion and the entropy of vibrations are left out."], "structure": {"cell": {"a": 2.704, "c": 4.261}, "sites": [["Ru", "2c", "1/3", "2/3", 0.25]], "relaxed_in": "r²SCAN", "starting_structure": "a measured one from the Crystallography Open Database"}, "values": {"replaces": "Ru", "heat_of_solution_from_its_element_eV": -0.05, "heat_of_solution_at_saturation_eV": 0.61, "change_of_volume_Å3_per_solute_atom": 0.9, "strongest_binding_with_a_neighbouring_vacancy_eV": 0.33}, "ground_state": {"method": "r²SCAN", "program": "dft", "energy_above_hull_meV_per_atom": 0, "magnetic_order": "none"}, "notes_on_the_results": {"notes": ["Its heat of solution is −0.05 eV, counted from α-Ga (space group Cmce), so dissolving it gives off heat. At saturation the heat is 0.61 eV, with a chemical potential, counted from the element at 0 K, of −0.66 eV for Ga, in equilibrium with solid RuGa₂ from the Materials Project. The higher that is, the less dissolves.", "Relaxing moves the nearest atoms: 12 Ru by 0.02 Å outwards on average. By the cell's stress and the host's bulk modulus, each atom of Ga would swell the crystal by 0.9 Å³, or 7% of a mean atom's volume. No moment was put on the solute.", "Its binding energy with a vacancy of Ru at 2.64 Å is 0.33 eV, so they attract. There the Ga moves 0.09 Å towards the empty site. With other neighbours it is 0.32 eV for Ru at 2.70 Å. Each is counted from the solute and the vacancy in cells of their own, with every cell corrected for its strain."]}, "run_times": {"this_property": ["Choice of a supercell: 3 s on 16 vCPUs (AMD EPYC).", "r²SCAN single point, 3 runs (2 atoms, 5,184 k-points): 7 to 11 s each on 4 vCPUs (AMD EPYC), summing to 25 s.", "r²SCAN single point, 8 runs: from 50 s (48 atoms, 3×3×3 k-mesh, spin-polarised) to 4.8 min (47 atoms, 6×6×6 k-mesh) on 16 vCPUs (AMD EPYC), summing to 19 min.", "r²SCAN relaxation in a fixed cell, 8 runs (3×3×3 k-mesh): from 28 s to 93 s (both of those: 48 atoms, 4 steps) on 16 vCPUs (AMD EPYC), summing to 7.1 min.", "Together these used 7.1 vCPU-hours.", "Its runs, timed or not, include those on the perfect crystal, but not any shared ones behind its elements' energies and its competing phases."]}}